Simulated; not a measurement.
{"formula": "Rb4H4Te2O10·10H2O", "space_group": "P-1", "property": "refractive index and optical absorption", "method": {"name": "r²SCAN by independent particles, moved to HSE06's gap, without excitons, local fields, phonons or spin–orbit coupling", "program": "dft", "known_error": "In our tests on 54 crystals with direct gaps over 1.2 eV, it missed the refractive index measured below the gap by 3% on average, while Abbe numbers were about a quarter too high, and absorption near the edge was often only half the measured."}, "notes": ["If p, d or f levels of Te form a band edge, spin–orbit coupling mixes them, which can brighten a weak or forbidden transition, though not one that parity forbids, and can shrink the spread between polarisations.", "The remaining notes are on the crystal's structure and ground state.", "The gap in r²SCAN is typically 20 to 30% too narrow, by our tests."], "structure": {"cell": {"a": 7.071, "b": 8.3, "c": 9.348, "alpha": 101.89, "beta": 98.27, "gamma": 94.76}, "sites": [["Rb", "2i", 0.0564, 0.0434, 0.2056], ["Rb", "2i", 0.4406, 0.6328, 0.7095], ["H", "2i", 0.0047, 0.5579, 0.1834], ["H", "2i", 0.086, 0.8568, 0.5012], ["H", "2i", 0.0974, 0.4525, 0.3734], ["H", "2i", 0.1079, 0.3553, 0.696], ["H", "2i", 0.1781, 0.3326, 0.4739], ["H", "2i", 0.2089, 0.3654, 0.032], ["H", "2i", 0.2111, 0.6594, 0.0202], ["H", "2i", 0.2811, 0.2073, 0.9425], ["H", "2i", 0.3086, 0.642, 0.1752], ["H", "2i", 0.3329, 0.9345, 0.9133], ["H", "2i", 0.3612, 0.736, 0.41], ["H", "2i", 0.4103, 0.8862, 0.0624], ["Te", "2i", 0.368, 0.0718, 0.6105], ["O", "2i", 0.0797, 0.4648, 0.7473], ["O", "2i", 0.1486, 0.1772, 0.5803], ["O", "2i", 0.2091, 0.5877, 0.0903], ["O", "2i", 0.2142, 0.4113, 0.4147], ["O", "2i", 0.2176, 0.8497, 0.5513], ["O", "2i", 0.2157, 0.2474, 0.0266], ["O", "2i", 0.2983, 0.8649, 0.9816], ["O", "2i", 0.3812, 0.0749, 0.8107], ["O", "2i", 0.4048, 0.0526, 0.3997], ["O", "2i", 0.4578, 0.7175, 0.3448]], "relaxed_in": "r²SCAN", "starting_structure": "a calculated one from the Materials Project"}, "values": {"refractive_index_at_long_wavelengths": 1.55, "electronic_permittivity": 2.41, "refractive_index_at_589_nm": 1.57, "refractive_index_at_589_nm_by_polarisation": {"at 39° from b": 1.55, "at 48° from c": 1.57, "at 42° from c": 1.58}, "birefringence_at_long_wavelengths": 0.027, "birefringence_at_589_nm": 0.029, "abbe_number": 57, "onset_of_direct_absorption_at_1_per_μm_eV": 5.57, "onset_above_band_gap_eV": 0.37, "onset_of_direct_absorption_at_10_per_μm_eV": 6.08, "direct_absorption_at_589_nm_per_μm": 0, "efficiency_of_an_ideal_solar_cell_0.5_μm_thick_by_direct_absorption_percent": 0.0}, "ground_state": {"method": "r²SCAN", "program": "dft", "energy_above_hull_meV_per_atom": 0, "magnetic_order": "none"}, "notes_on_the_results": {"notes": ["Every transition is moved up by 1.16 eV, which makes the least direct gap 5.21 eV, as in HSE06. That is also its band gap, to within 0.02 eV.", "The transition across r²SCAN's least direct gap, at Γ, is forbidden or nearly so: its Kane energy 2|p|²/m is under 0.01 eV. The first transition at that point whose mean Kane energy is 1 eV or more lies 0.58 eV higher.", "Direct absorption that is under 1 per μm, but can still matter in a thick piece, begins at the least direct gap of 5.21 eV.", "Some polarisation reaches 1 per μm at 5.44 eV, and at 5.87 eV all of them do, a spread of 0.43 eV. The first polarisation lies at 31° from a and the last at 36° from b, 41° apart.", "Up to 12 eV, the mean ε₂, smoothed, has peaks of 0.98 at 6.4 eV, 2.3 at 10.3 eV and 2.4 at 11.1 eV.", "The onsets share the error of HSE06's gap. In our tests on crystals other than halides to which it gave 4 to 6 eV, HSE06 missed 14 measured band gaps by 0.4 eV on average, nearly always too narrow, and 28 edges of absorption by as much, either way."]}, "run_times": {"this_property": ["HSE06 single point with band energies (50 atoms, 12 k-points, bands at 7 k-points): 55 s on 16 vCPUs (AMD EPYC).", "r²SCAN single point with independent-particle optics, 2 runs (50 atoms, 36 k-points): 26 s (1 k-point for the optics, 77 empty bands) and 7.2 min (125 empty bands) on 16 vCPUs (AMD EPYC).", "Together these used 2.3 vCPU-hours."]}}